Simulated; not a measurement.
{"formula": "La6Sn2N", "space_group": "Fm-3m", "property": "relaxed structure and formation energy", "method": {"name": "r²SCAN", "program": "dft", "known_error": "On alloys and other crystals with few anions or none in our tests, it missed measured formation enthalpies by 0.05 eV per atom and volumes by 1.5% on average. Its competing phases and elements may have used any of our builds. Put on one zero, their energies agreed within 0.13 meV per atom in nine of ten, but about one magnetic run in fifty ended in another state."}, "notes": ["A learned potential took the relaxation's first steps, and DFT finished it. No distortion of lower symmetry was looked for, except any that an order of spins or orbitals brings, so the crystal may be unstable against one.", "The values with spin–orbit coupling rest on a further run, with no atom moved and the spins started along c. All the others leave it out.", "The hull is built from a list of measured and predicted phases of these elements, in the same method. Most of those were relaxed by a learned potential and then loosely by DFT, which in a few left the potential's cell as it was.", "The states at the Fermi level are averaged over about 0.1 eV.", "The formation energy is relative to double hcp La, grey Sn and N₂ molecules.", "Our list of phases has no other structure of this formula, so none was compared."], "caution": "Some of these results are doubtful; see the notes after them.", "structure": {"cell": {"a": 10.241}, "sites": [["La", "24e", 0.2453, 0, 0], ["Sn", "8c", 0.25, 0.25, 0.25], ["N", "4a", 0, 0, 0]], "relaxed_in": "r²SCAN", "before_relaxation": {"source": "a calculated one from the Alexandria database", "space_group": "Fm-3m", "cell": {"a": 10.204}, "sites": [["La", "24e", 0.2446, 0, 0], ["Sn", "8c", 0.25, 0.25, 0.25], ["N", "4a", 0, 0, 0]]}}, "values": {"formation_energy_eV_per_atom": -0.803, "energy_above_hull_meV_per_atom": 80, "cohesive_energy_eV_per_atom": 4.68, "band_gap_eV": 0.0, "states_at_fermi_level_per_eV_per_atom": 0.86, "unenhanced_sommerfeld_coefficient_mJ_per_K2_per_mol_of_atoms": 2.02, "density_g_per_cm3": 6.71, "volume_Å3_per_atom": 29.83, "magnetic_order": "antiferromagnetic", "kind_of_order_is_decided_in_this_method": true, "net_moment_μB_per_formula_unit": 0.0, "formation_energy_with_spin_orbit_eV_per_atom": -0.804, "band_gap_with_spin_orbit_eV": 0.0, "states_at_fermi_level_with_spin_orbit_per_eV_per_atom": 0.86, "dimensions_of_bonding": 3, "is_polar": false, "nearest_neighbours_Å": {"La–N": 2.51, "La–Sn": 3.62}, "neighbours": {"La": "1 N at 2.51 Å, 8 La (4 at 3.55 and 4 at 3.69 Å) and 4 Sn at 3.62 Å", "Sn": "12 La at 3.62 Å [cuboctahedron]", "N": "6 La at 2.51 Å [NLa₆ octahedron]"}, "lowest_mixture_of_other_formulas": [{"formula": "La3SnN", "space_group": "Pm-3m", "share_of_atoms": 0.556, "formation_energy_eV_per_atom": -1.145, "structure_is_from": "the Materials Project"}, {"formula": "La3Sn", "space_group": "Pm-3m", "share_of_atoms": 0.444, "formation_energy_eV_per_atom": -0.556, "structure_is_from": "the Materials Project"}], "energy_above_that_mixture_meV_per_atom": 80}, "notes_on_the_results": {"notes": ["Only some starts reach its moments, and DFT often gives such a metal moments that the real one lacks, so this one's may not be real.", "In its magnetic order, a distortion strains the crystal by up to 0.4% and shifts atoms by up to 0.03 Å, which is averaged out in the structure that is given."]}, "run_times": {"relaxation_and_ground_state": ["The learned potential PET-MAD, first guess at the structure, which DFT may not use (9 atoms): 9 s on 4 vCPUs (AMD EPYC).", "r²SCAN single point, 10 runs (9 atoms): from 15 s (6×6×6 k-mesh, light settings) to 94 s (6×6×6 k-mesh, spin-polarised, light settings) on 4 vCPUs (Intel Xeon), summing to 7.6 min.", "r²SCAN single point, 6 runs (18 atoms, 108 k-points, spin-polarised, light settings): 21 to 30 s each on 16 vCPUs (Intel Xeon), summing to 2.5 min.", "r²SCAN relaxation (9 atoms, 6×6×6 k-mesh, 4 steps): 16 s on 4 vCPUs (Intel Xeon).", "r²SCAN relaxation, 3 runs (9 atoms, spin-polarised): from 46 s (5×5×5 k-mesh, 6 steps) to 66 s (7×7×7 k-mesh, 4 steps) on 16 vCPUs (Intel Xeon), summing to 3.0 min.", "r²SCAN single point with band energies (9 atoms, 7×7×7 k-mesh, bands at 101 k-points, spin-polarised): 46 s on 16 vCPUs (Intel Xeon).", "r²SCAN single point with density of states (9 atoms, 4×4×4 k-mesh, 8×8×8 k-mesh for the density of states, spin-polarised): 35 s on 16 vCPUs (Intel Xeon).", "r²SCAN+SOC single point with density of states (9 atoms, 4×4×4 k-mesh, 8×8×8 k-mesh for the density of states): 2.7 min on 16 vCPUs (Intel Xeon).", "Together these used 3.1 vCPU-hours."]}}